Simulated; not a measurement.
{"series": "Knocking O, kicked with any ligands of its own, off fluorinated α-Al₂O₃(0001), with 15.3 bridging F per nm², along the normal, after a modification (O replaced by 2 F)", "what_changes": "the coverage, and with it the site", "about": "These values are gathered from the members' own records, and the series may have further members that aren't given here. A pair of members is compared in the methods that have both. The methods disagree on it if two put it in opposite orders, each by more than any stated margin, and it's otherwise too close to tell if one is within that margin. Signs are counted likewise. A percentage is null where the mean size is within the margin. Agreement between methods doesn't show that they're right.", "quantities": [{"quantity": "the least kick that takes it off, in eV", "methods_and_checks": ["Molecular dynamics in r²SCAN in VASP, on few k-points, with each threshold found to within 3%. Where surfaces are compared, each has one site, chosen for its few bonds to the host, and beside a foreign atom if any is. It needn't be the easiest site. A group's atoms all get the same velocity, and the threshold for a recoil of just one of them could be quite different. A sample was searched again in other functionals. Three thresholds in r²SCAN were checked against electron-beam damage. A threshold's largest part is the energy to free an atom, which was checked by 24 elements' cohesive energies, without zero-point or spin–orbit terms. In r²SCAN those are a mean of 0.36 eV (6%) off, and the differences between elements 0.51 eV (25%), of which 94% have the right sign. The three thresholds meet the marks that were set beforehand, and those differences miss theirs, of 20%. Neither check has a surface of this sort, so it's unchecked."], "members": [{"member": "none: O from atom 70, with 4 bonds to Al", "note": "It probably has to squeeze past another atom.", "r²SCAN": 22.6}, {"member": "1 in the cell, or 0.7 per nm²: O from atom 88, with 3 bonds to Al", "note": "It probably has to squeeze past another atom.", "r²SCAN": 24.4}]}, {"quantity": "the frozen removal energy, in eV", "methods_and_checks": ["In VASP, on few k-points. The energy to take the kicked atoms far away with every atom frozen, theirs and the slab's, as single points on the r²SCAN structure. The slab and the free atoms are each neutral, and each the lowest that a few starting spins led to. The other methods start from r²SCAN's electronic states, and only rVV10 has long-range dispersion. Nothing relaxes, so it's more than a desorption energy. It can't be measured."], "members": [{"member": "none: O from atom 70, with 4 bonds to Al", "r²SCAN": 10.41, "r²SCAN+rVV10": 10.53, "PBEsol": 10.42, "RPBE": 9.33, "HSE06": 9.94}, {"member": "1 in the cell, or 0.7 per nm²: O from atom 88, with 3 bonds to Al", "r²SCAN": 10.27, "r²SCAN+rVV10": 10.38, "PBEsol": 10.26, "RPBE": 9.23, "HSE06": 9.8}], "agreement": {"margin": 0.1, "all methods": {"on_each_member's_sign": {"agree": 2, "disagree": 0}, "on_each_pair's_order": {"agree": 0, "disagree": 0, "too_close_to_tell": 1}}, "r²SCAN+rVV10 against r²SCAN": {"on_each_member's_sign": {"agree": 2, "disagree": 0}, "on_each_pair's_order": {"agree": 1, "disagree": 0}, "mean_difference": 0.115, "mean_absolute_difference_as_percent_of_the_mean_size": 1.1, "mean_absolute_difference_in_changes_between_members_as_percent_of_their_mean_size": 7.1}, "PBEsol against r²SCAN": {"on_each_member's_sign": {"agree": 2, "disagree": 0}, "on_each_pair's_order": {"agree": 1, "disagree": 0}, "mean_difference": 0.0, "mean_absolute_difference_as_percent_of_the_mean_size": 0.1, "mean_absolute_difference_in_changes_between_members_as_percent_of_their_mean_size": 14.3}, "RPBE against r²SCAN": {"on_each_member's_sign": {"agree": 2, "disagree": 0}, "on_each_pair's_order": {"agree": 0, "disagree": 0, "too_close_to_tell": 1}, "mean_difference": -1.06, "mean_absolute_difference_as_percent_of_the_mean_size": 10.3, "mean_absolute_difference_in_changes_between_members_as_percent_of_their_mean_size": 28.6}, "HSE06 against r²SCAN": {"on_each_member's_sign": {"agree": 2, "disagree": 0}, "on_each_pair's_order": {"agree": 1, "disagree": 0}, "mean_difference": -0.47, "mean_absolute_difference_as_percent_of_the_mean_size": 4.5, "mean_absolute_difference_in_changes_between_members_as_percent_of_their_mean_size": 0.0}}}]}